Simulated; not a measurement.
{"formula": "Eu3Ti2O5", "space_group": "Immm", "property": "relaxed structure and formation energy", "method": {"name": "r²SCAN+U (U = 1.4 eV on Ti)", "program": "dft", "known_error": "On oxides and halides with a U in our tests, it missed measured formation enthalpies by 0.03 eV per atom and volumes by 1% on average. Its competing phases and elements may have used any of our builds. Put on one zero, their energies agreed within 0.13 meV per atom in nine of ten, but about one magnetic run in fifty ended in another state."}, "notes": ["A learned potential took the relaxation's first steps, and DFT finished it. No distortion of lower symmetry was looked for, except any that an order of spins or orbitals brings, so the crystal may be unstable against one.", "The hull is built from a list of measured and predicted phases of these elements, in the same method. Most of those were relaxed by a learned potential and then loosely by DFT, which in a few left the potential's cell as it was.", "The energies of the metals with a U, and of O₂, F₂ and Cl₂, each have a shift that is fitted to measured formation enthalpies.", "The states at the Fermi level are averaged over about 0.1 eV.", "A label such as Eu1 counts that element's sites, in the structure's order.", "The formation energy is relative to distorted bcc Eu (antiferromagnetic in r²SCAN), Ti's fitted energy and O₂'s fitted energy.", "Our list of phases has no other structure of this formula, so none was compared.", "r²SCAN puts Eu's filled 4f levels too high, which narrows the gap of a compound of divalent Eu or closes it, and its volume can be 5% too small.", "r²SCAN+U can choose the wrong magnetic order, or give one to a crystal that really has none."], "caution": "Some of these results are doubtful; see the notes after them.", "structure": {"cell": {"a": 3.549, "b": 3.95, "c": 20.474}, "sites": [["Eu", "2a", 0, 0, 0], ["Eu", "4i", 0, 0, 0.1864], ["Ti", "4i", 0, 0, 0.4029], ["O", "2c", 0.5, 0.5, 0], ["O", "4i", 0, 0, 0.3062], ["O", "4j", 0.5, 0, 0.0959]], "relaxed_in": "r²SCAN+U (U = 1.4 eV on Ti)", "before_relaxation": {"source": "a calculated one from the Open Quantum Materials Database", "space_group": "Immm", "cell": {"a": 3.305, "b": 3.929, "c": 20.422}, "sites": [["Eu", "2a", 0, 0, 0], ["Eu", "4i", 0, 0, 0.188], ["Ti", "4i", 0, 0, 0.4027], ["O", "2c", 0.5, 0.5, 0], ["O", "4i", 0, 0, 0.3061], ["O", "4j", 0.5, 0, 0.0965]]}}, "values": {"formation_energy_eV_per_atom": -2.95, "energy_above_hull_meV_per_atom": 40, "band_gap_eV": 0.0, "states_at_fermi_level_per_eV_per_atom": 0.34, "unenhanced_sommerfeld_coefficient_mJ_per_K2_per_mol_of_atoms": 0.81, "density_g_per_cm3": 7.31, "volume_Å3_per_atom": 14.35, "magnetic_order": "ferromagnetic", "kind_of_order_is_decided_in_this_method": true, "net_moment_μB_per_formula_unit": 21.58, "dimensions_of_bonding": 3, "is_polar": false, "nearest_neighbours_Å": {"Ti–O": 1.97, "Eu–O": 2.45}, "neighbours": {"Eu1": "8 O (4 at 2.65 and 4 at 2.66 Å) and 8 Ti at 3.32 Å [distorted EuO₈ cube]", "Eu2": "7 O (1 at 2.45, 2 at 2.57 and 4 at 2.66 Å) and 4 Ti at 3.22 Å", "Ti": "4 O (2 at 1.97, 1 at 1.98 and 1 at 1.99 Å) and 8 Eu (4 at 3.22 and 4 at 3.32 Å)", "O1": "2 Ti at 1.99 Å (180° apart) and 4 Eu at 2.66 Å", "O2": "1 Ti at 1.98 Å and 5 Eu (1 at 2.45 and 4 at 2.66 Å)", "O3": "2 Ti at 1.97 Å (179° apart) and 4 Eu (2 at 2.57 and 2 at 2.65 Å)"}, "shortest_distances_of_other_pairs_Å": {"Eu–Eu": 3.55, "Ti–Ti": 3.55}, "lowest_mixture_of_other_formulas": [{"formula": "Eu2TiO4", "space_group": "I4/mmm", "share_of_atoms": 0.7, "formation_energy_eV_per_atom": -3.385, "structure_is_from": "the Materials Project"}, {"formula": "EuO", "space_group": "Fm-3m", "share_of_atoms": 0.2, "formation_energy_eV_per_atom": -3.104, "structure_is_from": "the Materials Project"}, {"formula": "Ti", "share_of_atoms": 0.1}], "energy_above_that_mixture_meV_per_atom": 40}, "notes_on_the_results": {"notes": ["Through its 8 O, Eu1 shares faces with 2 Eu, edges with 4 Eu and 8 Ti, and corners with 8 Eu. Through its 7 O, Eu2 shares faces with 2 Eu, edges with 7 Eu and 4 Ti, and corners with 6 Eu and 1 Ti. Through its 4 O, Ti shares edges with 8 Eu, and corners with 1 Eu and 3 Ti (Ti–O–Ti 179 to 180°).", "The relaxed crystal is itself among the listed phases, one from OQMD.", "The lowest calculated mixture of competing phases rests on the fitted energy of Ti, with which that metal's compounds are usually off by 0.1 eV for each of its atoms, and seldom by over 0.3. Alloys and other metal-rich compounds of Ti are left out in r²SCAN+U, and one of them might lower the mixture.", "Occupations of the d shells' natural orbitals, out of 1 for each spin, with U = 1.4 eV on Ti: Ti, majority 0.43, 0.41, 0.25, 0.21, 0.17 and minority 0.48, 0.24, 0.12, 0.09 × 2.", "The electrons with a U may settle in several states, and this is the lowest that a search found in this cell.", "The crystal comes out as a metal with its U, which suits insulators: a U favours moments, and an order of charges or orbitals that would open a gap can be missed."]}, "run_times": {"relaxation_and_ground_state": ["The learned potential PET-OMat, first guess at the structure, which DFT may not use (10 atoms): 8 s on 4 vCPUs (Intel Xeon).", "r²SCAN+U single point, 28 runs (spin-polarised): from 9 s (10 atoms, 48 k-points, light settings) to 4.1 min (20 atoms, 64 k-points, light settings) on 4 vCPUs (Intel Xeon), summing to 23 min.", "r²SCAN+U single point, 20 runs (spin-polarised): from 8 s (20 atoms, 64 k-points, light settings) to 79 s (20 atoms, 360 k-points) on 16 vCPUs (Intel Xeon), summing to 8.1 min.", "r²SCAN+U search for the lowest filling of the orbitals, 2 runs (10 atoms, 25 k-points, spin-polarised, light settings): 22 to 59 s each on 4 vCPUs (Intel Xeon).", "r²SCAN+U relaxation, 4 runs (spin-polarised): from 23 s (20 atoms, 144 k-points, 6 steps) to 2.1 min (20 atoms, 360 k-points, 5 steps) on 16 vCPUs (Intel Xeon), summing to 3.5 min.", "r²SCAN+U single point (20 atoms, 64 k-points, spin-polarised, light settings): 3.7 min on 4 vCPUs (Intel Xeon).", "r²SCAN+U single point with band energies (10 atoms, 720 k-points, bands at 287 k-points, spin-polarised): 39 s on 16 vCPUs (Intel Xeon).", "Together these used 5.1 vCPU-hours."]}}